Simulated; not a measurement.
{"formula": "Ti2TaCu", "space_group": "P4/mmm", "property": "orbital make-up of the electronic states", "method": {"name": "r²SCAN, with Löwdin's projections of the states", "program": "our DFT code", "known_error": "In our tests on 61 crystals, our DFT code and VASP agreed within 0.05 eV on a centre and 1 point on a share nine times in ten, but another choice of orbitals often changes a share by 10 to 60% of itself, and typically moves a centre by 0.1 eV, or by 0.3 for an early metal's d and 0.7 for a metal's p."}, "notes": ["Our DFT code projects the states on free atoms' orbitals, made orthogonal by Löwdin's method, and our own script averages over energy, so counts and shares are approximate.", "A shell's centre is the mean energy of the middle 80% of its filled states, over all its element's atoms, and its marks are the means around their 10% and 90% points. Its count includes its share of the bonds, so a formally empty shell has one too.", "Energies are from the Fermi level, and states are counted down to −12 eV, or −17 for Ti 3d and Ta 5d. A shell may have gaps between its marks, so its centre is a mean and needn't be a level. Weight in a distant band can pull a mark far out, and the centre too.", "Densities of states are of both spins, and are converged to about 5%, except beside narrow peaks and in dips. Those at the Fermi level are averaged over about 0.1 eV, so beside a steep edge they take in its tail.", "The rest of the states lies in shells that aren't named, such as most elements' outer s, or in no orbital, as between the atoms. Most metals' empty p shells aren't projected on, so their neighbours' counts and shares take in part of that weight.", "These states are calculated without spin–orbit coupling, which would split Ta 5d."], "caution": "The crystal's structure or ground state is in some doubt; see the notes after the results.", "values": {"filled_shells": {"Ti 3d": {"electrons_per_atom": 2.9, "centre_eV": -1.67, "lower_mark_eV": -4.0, "upper_mark_eV": -0.3}, "Ta 5d": {"electrons_per_atom": 4.1, "centre_eV": -2.07, "lower_mark_eV": -3.7, "upper_mark_eV": -0.8}, "Cu 3d": {"electrons_per_atom": 9.6, "centre_eV": -3.64, "lower_mark_eV": -4.2, "upper_mark_eV": -2.7}}, "states_at_the_fermi_level_per_eV_per_atom": 1.05, "mean_states_per_eV_per_atom_in_ranges_from_the_fermi_level": {"−1.5 to 0 eV": 0.95, "−0.3 to 0 eV": 0.8, "0 to 0.3 eV": 1.23, "0 to 1.5 eV": 1.29}, "shares_at_the_fermi_level_percent": {"Ti 3d": 66, "Ta 5d": 12, "Cu 3d": 3, "the rest": 19}, "states_at_the_fermi_level_per_eV_per_atom_of_its_element": {"Ti 3d": 1.38, "Ta 5d": 0.52, "Cu 3d": 0.12}}, "structure": {"cell": {"a": 2.887, "c": 7.696}, "sites": [["Ti", "2g", 0, 0, 0.272], ["Ta", "1c", 0.5, 0.5, 0], ["Cu", "1d", 0.5, 0.5, 0.5]], "relaxed_in": "r²SCAN", "starting_structure": "a calculated one from the Alexandria database"}, "ground_state": {"method": "r²SCAN", "program": "our DFT code", "energy_above_hull_meV_per_atom": 76, "magnetic_order": "none"}, "notes_on_the_results": {"notes": ["Within 1.5 eV of the Fermi level the density of states, per eV and atom and averaged over about 0.1 eV, is highest (1.92) at +0.35 eV. It stays above half of that from −0.08 to +0.62 eV. Within 1.5 eV of the Fermi level it is lowest (0.56) at −0.30 eV.", "The remaining notes are on the crystal's structure and ground state.", "The crystal's relaxation moved far from the starting structure."]}, "run_times": {"this_property": ["Our DFT code, r²SCAN single point with density of states (4 atoms, 720 k-points, 4,761-point k-mesh for the density of states): 34 s on 4 vCPUs (Intel Xeon)."]}}